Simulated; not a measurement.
{"formula": "VOF3", "space_group": "P2_1/c", "property": "Bader charges", "method": {"name": "r²SCAN+rVV10, with Bader's analysis of the density", "program": "our DFT code", "known_error": "In our tests on over 100 crystals, our DFT code's and VASP's mean charges of an element differed by 0.01 e in the median, and by about 0.3 e at most, in perchlorates, where our DFT code's match a calculation with all the electrons."}, "notes": ["Sites are numbered by element in the order of the structure's list, and are given only where an element's atoms differ by 0.05 e or more.", "A Bader charge is not an oxidation state: in a salt it's usually smaller, and in an alloy it also counts how the atoms share the space.", "Our own script averages the atoms' charges, and gives any maximum of the density on a bond between two like atoms of a non-metal or metalloid to those atoms.", "The remaining notes are on the crystal's structure and ground state.", "In our tests on thirteen oxides of pentavalent V, the gap in r²SCAN was from 13% narrower than the measured one to 30% wider, and more often wider."], "structure": {"cell": {"a": 5.484, "b": 4.991, "c": 9.255, "beta": 91.19}, "sites": [["V", "4e", 0.1745, 0.0836, 0.3758], ["O", "4e", 0.3029, 0.1664, 0.9406], ["F", "4e", 0.0478, 0.2066, 0.2102], ["F", "4e", 0.1537, 0.6365, 0.0458], ["F", "4e", 0.4105, 0.6105, 0.8146]], "relaxed_in": "r²SCAN+rVV10", "starting_structure": "a measured one from the Crystallography Open Database"}, "values": {"mean_charges_e": {"V": 2.41, "O": -0.58, "F": -0.61}, "charges_of_unlike_sites_e": {"F1": -0.63, "F2": -0.66, "F3": -0.54}, "mean_basin_volumes_Å3": {"V": 6.5, "O": 15.8, "F": 13.7}}, "ground_state": {"method": "r²SCAN+rVV10", "program": "our DFT code", "energy_above_hull_meV_per_atom": 0, "magnetic_order": "none"}, "run_times": {"this_property": ["Our DFT code, r²SCAN+rVV10 single point with Bader charges (20 atoms, 150 k-points): 13 s on 16 vCPUs (Intel Xeon)."]}}